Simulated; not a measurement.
{"formula": "EuIrSiN", "space_group": "P4/nmm", "property": "altermagnetism and spin splitting", "method": {"name": "r²SCAN", "program": "dft", "known_error": "Its classing of a given order agreed with a second analysis for all 137 antiferromagnets in our tests, so it is as sure as the calculated order and structure."}, "notes": ["The values leave out spin–orbit coupling.", "The remaining notes are on the crystal's structure and ground state.", "r²SCAN can make the volume of a compound of divalent Eu 5% too small. It also binds trivalent Eu too weakly, by about 0.6 eV for each Eu atom beyond its usual error, in our test against measurement.", "r²SCAN can choose the wrong magnetic order in a metal."], "caution": "The crystal's structure or ground state is in some doubt; see the notes after the results.", "structure": {"origin_choice": 2, "cell": {"a": 3.962, "c": 8.247}, "sites": [["Eu", "2c", 0.25, 0.25, 0.3477], ["Ir", "2a", 0.75, 0.25, 0], ["Si", "2c", 0.25, 0.25, 0.844], ["N", "2c", 0.25, 0.25, 0.637]], "relaxed_in": "r²SCAN", "starting_structure": "a guess, made by putting other elements into another crystal's structure, and relaxing or resizing it with learned potentials"}, "values": {"is_altermagnet": false, "largest_spin_moment_within_a_sphere_μB": 6.47}, "ground_state": {"method": "r²SCAN", "program": "dft", "energy_above_hull_meV_per_atom": 0, "magnetic_order": "antiferromagnetic"}, "notes_on_the_results": {"notes": ["In the calculated order, spins are parallel out to 5.60 Å, and opposed in all of the Eu–Eu pairs at 6.38 Å and in none at 6.75 Å. The real crystal's pattern can be another.", "It isn't an altermagnet, since a translation takes one spin's atoms to the other's, which makes the two spins' bands the same at every k-point. None of the orders that were searched is one.", "The remaining notes are on the crystal's structure and ground state.", "r²SCAN puts europium's filled 4f states too high, which often closes a gap. In that functional the crystal's electrons nearly fill whole bands, so the real one may well be a semiconductor.", "Spin–orbit coupling takes the ground state's density of states at the Fermi level from 0.64 to 0.86 per eV per atom. So large a change may come from a sharp peak, and is then unreliable."]}}